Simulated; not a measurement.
{"formula": "NbO2", "space_group": "I4_1/a", "property": "the elastic constants, and the bulk, shear and Young's moduli", "method": {"name": "small strains, starting from the crystal as relaxed in BLYP", "program": "our DFT code", "run_in": "BLYP", "as_run": ["Our DFT code strained the relaxed crystal, in BLYP."], "in_general": "The cell is strained slightly along each independent direction, its atoms are relaxed, and the elastic constants are read from the stresses, in the ground state's own method and magnetic order. The moduli are Hill's means for a dense polycrystal at 0 K. They say how a perfect crystal gives at first, and nothing of when it yields or breaks. Our DFT code, VASP or ABINIT gives the forces and stresses, and our own scripts fit the constants to them. Outside our DFT code they also relax the atoms, and they correct VASP's stress for its cutoff."}, "notes": ["Our DFT code strained the relaxed crystal, in BLYP."], "values": {"bulk_modulus_in_GPa": 198, "shear_modulus_in_GPa": 82, "Young's_modulus_in_GPa": 216}, "structure": {"origin_choice": 2, "cell": {"a": 13.92, "c": 6.104}, "sites": [["Nb", "16f", 0.1144, 0.1246, 0.4746], ["Nb", "16f", 0.125, 0.3842, 0.2203], ["O", "16f", 0.0134, 0.3743, -0.0111], ["O", "16f", 0.0251, 0.3757, 0.5033], ["O", "16f", 0.125, 0.0229, 0.7486], ["O", "16f", 0.1251, 0.0139, 0.2582]], "relaxed_in": "BLYP", "starting_structure": "a measured one from the Crystallography Open Database"}, "notes_on_the_results": {"notes": ["Elastic constants in GPa (atoms relaxed under strains of about 1%, x along a and y in the plane of a and b): C₁₁ = 320, C₁₂ = 123, C₁₃ = 142, C₃₃ = 328, C₄₄ = 85.8, C₆₆ = 57.7, C₁₆ = −0.2.", "A polycrystal, by Hill's mean: bulk modulus 198 GPa, shear modulus 81.9 GPa, Young's modulus 216 GPa, Poisson's ratio 0.32."]}, "run_times": {"this_calculation": ["Our DFT code, BLYP relaxation in a fixed cell for the elastic constants, 4 runs (48 atoms, 8×8×8 k-mesh): from 9.7 min (9 steps) to 37 min (8 steps) on 16 vCPUs (AMD EPYC), summing to 85 min."]}}